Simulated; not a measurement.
{"formula": "Ba3Al3As5", "space_group": "R-3c", "property": "point defect", "of": {"defect": "La on Ba's site", "site": ["Ba", "6a", 0, 0, 0.25]}, "method": {"name": "HSE06 supercell at one k-point, with the atoms held where r²SCAN+rVV10 left them after a search in PBEsol, and corrected for its size", "program": "VASP 6.6.1, with our DFT code for the band gap and the permittivities, and pydefect 0.10.1 for the correction"}, "notes": ["The remaining notes are on the crystal's structure and ground state.", "The gap in r²SCAN+rVV10 is typically 20 to 30% too narrow, by our tests."], "caution": "Some of these results are doubtful; see the notes after them.", "structure": {"cell": {"a": 14.969, "c": 29.713}, "sites": [["Ba", "6a", 0, 0, 0.25], ["Ba", "12c", 0, 0, 0.1017], ["Ba", "36f", 0.0243, 0.472, 0.3272], ["Al", "18e", 0.271, 0, 0.25], ["Al", "36f", 0.0315, 0.4767, 0.0489], ["As", "18e", 0.6306, 0, 0.25], ["As", "36f", 0.0393, 0.2237, 0.9313], ["As", "36f", 0.0633, 0.1988, 0.3117]], "relaxed_in": "r²SCAN+rVV10", "starting_structure": "a measured one from the Crystallography Open Database"}, "values": {"host_band_gap_eV": 1.95, "stable_charges": null, "transition_levels": [{"charges": "+1/0", "above_valence_band_eV": null, "below_conduction_band_eV": null}]}, "ground_state": {"method": "r²SCAN+rVV10", "program": "our DFT code", "energy_above_hull_meV_per_atom": 0, "magnetic_order": "none"}, "notes_on_the_results": {"notes": ["Charges from +1 to −3 were calculated, in a supercell of 66 atoms whose images lie 13.1 Å apart. There, at one mean-value k-point, away from Γ, VASP relaxed 21 defect structures with PBEsol, and then, with r²SCAN+rVV10, the best at each charge that the defect held. A relaxation stops, often at its first step in the second functional, once it is predicted to gain under 4 meV more in the first or 8 meV in the second, and that gain is counted. One that runs out of steps may have up to 50 meV left. The size correction (after Kumagai and Oba) uses a static permittivity of 16.1. Of three sites it is on the one that is lowest at a charge of +1, by 0.16 and 0.74 eV in PBEsol. Its other charges were started only there, and on another site its levels may differ.", "VASP then ran HSE06 on three of the defect's structures and on the perfect cell, with the atoms held. Those are the states that were stable in r²SCAN or might become so, with any other spin that lay lowest in PBEsol but that neither of the two could hold, and the hybrid hasn't tested any other charge. The valence-band top is the perfect cell's highest level, moved by r²SCAN's step from its k-point to the true top, and the gap of 1.9 eV is HSE06's by our DFT code.", "The study in r²SCAN has these doubts. At a charge of 0 the electron settles on La, whose empty 4f levels r²SCAN puts too low, so that charge's energy and levels aren't settled. The hybrid ran only on its structures, so a level beside a charge of 0 isn't settled here either.", "A charge of −2 isn't counted, since its last carriers are probably the band's own, which only so small a cell holds near the defect.", "As the Fermi level rises through the gap, the defect's charge seems to go from +1 to 0, then −2. (+1/0) isn't settled, and came out 1.60 eV above the valence-band top and 0.34 eV below the conduction-band bottom. (0/−2) isn't settled: at a charge of −1, a further hole may well be held like the one before it, but this method can't show by how much. The charge of 0 may not be stable at all, since the state at a charge of −1 may lie lower.", "Counting from the valence-band top, the study from r²SCAN+rVV10's energies, in the same gap, has (+1/0) at 1.73 eV. Not all of that study's levels are settled.", "At a charge of +1, it has 6 As at 3.11 Å, where Ba had 6 As at 3.21 Å. At a charge of 0, with one unpaired electron and 54% of the atoms' spin on one La, it has 6 As at 3.07 to 3.17 Å, where Ba had 6 As at 3.21 Å. At a charge of −2, with three unpaired electrons and 39% of the atoms' spin on one La, it has 6 As at 3.09 to 3.15 Å, where Ba had 6 As at 3.21 Å.", "At a charge of −2 a carrier has a wide orbital, which in so small a cell gains up to 0.07 eV too much by exchange with itself, so it may be bound that much less.", "Where La has a partly filled d or f shell, its levels are less sure, since its structures and spins come from semilocal functionals, and a hybrid too can misplace such a shell. At a charge of −1 the extra electrons spread widely from each of the search's usual starting structures that settled in PBEsol, whose conduction band lies too low. So four distorted starting structures were relaxed again at a k-point where that band lies 0.15 eV higher. None gave a settled structure with those electrons localised in the gap. A DX centre isn't ruled out.", "These further numbers aren't settled. By HSE06's own states, at +1, 0 and −2, (0/−2) lies 0.01 eV below the conduction-band bottom. The energy of so spread an electron depends on the cell. At its one k-point, the perfect crystal's lowest empty level lies 0.05 eV above the conduction-band bottom, and the electron gains up to 0.07 eV by exchange with itself.", "Each charge's spin was chosen at a k-point that splits degenerate levels, and in PBEsol unless another came close there, so a higher one may be the true one. This La has its usual valence at a charge of +1, so at −2 the last electrons may be trapped on the host's atoms beside it. Only the nearest neighbours are listed, so longer bonds may be left out."], "on_the_method": {"known_error": "Twenty donors' levels were 0.13 eV from measured ones on average, but the eight deeper than 0.1 eV were 0.3 off and the worst 1.2."}}, "run_times": {"this_property": ["Our DFT code, r²SCAN single point, 2 runs (66 atoms): 17 s (9 k-points) and 25 s (3×3×3 k-mesh) on 16 vCPUs (AMD EPYC).", "Our DFT code, r²SCAN single point with band energies, 3 runs (66 atoms): from 31 s (16 k-points, bands at 4 k-points) to 75 s (9 k-points, bands at 25 k-points) on 16 vCPUs (AMD EPYC), summing to 2.9 min.", "Our DFT code, HSE06 single point (66 atoms, 4 k-points): 9.6 min on 32 vCPUs (AMD EPYC).", "Our DFT code, r²SCAN DFPT Γ-point phonons, permittivity and Born charges with their ground state (66 atoms, 2×2×2 k-mesh, further k-points of its own for the field's response): 7.6 min on 16 vCPUs (AMD EPYC).", "pydefect, finite-size charge corrections, 25 runs: 1 to 4 s each on 4 vCPUs, summing to 75 s.", "Its runs, timed or not, include those on the perfect crystal, and the semilocal search for the defect's structures."]}}